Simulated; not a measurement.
{"formula": "Y5In4Al", "space_group": "P4/mmm", "property": "Bader charges", "method": {"name": "r²SCAN, with Bader's analysis of the density", "program": "our DFT code", "known_error": "In our tests on over 100 crystals, our DFT code's and VASP's mean charges of an element differed by 0.01 e in the median, and by about 0.3 e at most, in perchlorates, where our DFT code's match a calculation with all the electrons."}, "notes": ["A Bader charge is not an oxidation state: in a salt it's usually smaller, and in an alloy it also counts how the atoms share the space.", "Our own script averages the atoms' charges, and gives any maximum of the density on a bond between two like atoms of a non-metal or metalloid to those atoms.", "Electrons between the atoms, as in an electride, count as an atom's unless the density has a maximum there."], "caution": "The crystal's structure or ground state is in some doubt; see the notes after the results.", "structure": {"cell": {"a": 3.705, "c": 18.834}, "sites": [["Y", "1a", 0, 0, 0], ["Y", "2g", 0, 0, 0.2044], ["Y", "2g", 0, 0, 0.4066], ["In", "2h", 0.5, 0.5, 0.1022], ["In", "2h", 0.5, 0.5, 0.3056], ["Al", "1d", 0.5, 0.5, 0.5]], "relaxed_in": "r²SCAN", "starting_structure": "a calculated one from the Alexandria database"}, "values": {"mean_charges_e": {"Y": 1.39, "In": -1.38, "Al": -1.4}, "mean_basin_volumes_Å3": {"Y": 18.4, "In": 33.9, "Al": 30.6}}, "ground_state": {"method": "r²SCAN", "program": "our DFT code", "energy_above_hull_meV_per_atom": 41, "magnetic_order": "none"}, "notes_on_the_results": {"notes": ["The remaining notes are on the crystal's structure and ground state.", "Started from a learned potential's guess instead, DFT relaxes the crystal into another form, with space group P4/mmm and 25.77 Å³ per atom, which is 4 meV per atom lower."]}, "run_times": {"this_property": ["Our DFT code, r²SCAN single point with Bader charges (10 atoms, 507 k-points): 23 s on 4 vCPUs (AMD EPYC)."]}}